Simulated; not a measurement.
{"formula": "ZrSnSeS3", "space_group": "Pmn2_1", "property": "Mössbauer parameters", "of": {"nucleus": "119Sn"}, "method": {"name": "r²SCAN+rVV10", "program": "dft", "known_error": "In our tests its isomer shifts missed 27 measured ones by 0.12 mm/s on average, and its splittings were typically a quarter off, and too large for tin(II)."}, "notes": ["The parameters are for atoms at rest. Velocities are for the γ ray of 23.87 keV. The splitting has the sign of eQVzz, for the excited level's tabulated quadrupole moment Q of −132 mb (Stone, IAEA, INDC(NDS)-0833, 2021).", "The isomer shift is against CaSnO₃ or SnO₂, from the density at the nucleus by a straight line that is fitted to the measured shifts of 27 sites. How well it ranks similar crystals hasn't been tested.", "Spin–orbit coupling is left out, which can move the gradients at and beside Sn. In our tests it moved some heavy elements' by next to nothing, and Bi's in Bi₂Se₃ by over half."], "caution": "The crystal's structure or ground state is in some doubt; see the notes after the results.", "structure": {"cell": {"a": 3.7, "b": 6.507, "c": 12.041}, "sites": [["Zr", "2a", 0, 0.0716, 0], ["Sn", "2a", 0, 0.4187, 0.4822], ["Se", "2a", 0, 0.4083, 0.8558], ["S", "2a", 0, 0.0767, 0.3732], ["S", "2a", 0, 0.7301, 0.1083], ["S", "2a", 0, 0.7543, 0.6104]], "relaxed_in": "r²SCAN+rVV10", "starting_structure": "a calculated one from the Open Quantum Materials Database"}, "values": {"sites": {"Sn": {"isomer_shift_mm_per_s": 1.22, "quadrupole_splitting_mm_per_s": -0.5, "Vzz_1e21_V_per_m2": 6.03, "asymmetry": 0.12, "Vzz_axis": "towards a neighbouring S"}}}, "ground_state": {"method": "r²SCAN+rVV10", "program": "dft", "energy_above_hull_meV_per_atom": 79, "magnetic_order": "none"}, "notes_on_the_results": {"notes": ["By Löwdin's projections, Sn's valence shell holds 1.20 s and 2.01 p electrons, of which the p orbital along the axis of Vzz holds 0.65 electrons, and the two across it 0.68 each on average. These counts move charge from anions to cations, so they compare only between sites with like neighbours, and to about 0.03 electron. In our tests an imbalance of under 0.2 electron followed the gradient poorly. In a few test crystals an s electron was worth about +3.6 mm/s of shift, and a p electron −0.4.", "The remaining notes are on the crystal's structure and ground state.", "In r²SCAN+rVV10, a gap as narrow as this crystal's is often half the real one, or less."]}, "run_times": {"this_property": ["r²SCAN+rVV10 single point with electric field gradients (12 atoms, 150 k-points): 30 s on 4 vCPUs (AMD EPYC).", "r²SCAN+rVV10 single point (12 atoms, 150 k-points): 38 s on 4 vCPUs (AMD EPYC).", "Together these used 4.5 vCPU-minutes."]}}